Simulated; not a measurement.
{"material": "amorphous Si₀.₈Zr₀.₂O₂ on Ga₂AsSb", "family": "amorphous insulators on silicon, germanium and other cubic channels", "design": {"channel": "Ga2AsSb", "host": "Si", "guest": "Zr", "share": 0.2, "nitrogen": 0}, "what": "one cell of amorphous Si₀.₈Zr₀.₂O₂", "formula": "Zr7O70Si28", "method": "Quenched from the melt with the learned potential PET-MAD, which also gave the vibrations, and relaxed with its cell in r²SCAN (our DFT code). The gap with vibrations is from one snapshot, so its difference from the gap at rest is noisy. A gap is at Γ. It passes over one filled level for every 20 anions, and up to as many empty ones that are spread over fewer than ten atoms. The optical permittivity is from r²SCAN in VASP.", "check_against_measurements": {"summary": "This method failed its check, against internal photoemission from one group on 12 channels and photoemission from seven groups on silicon. Between channels, a change in the insulator's conduction edge over the channel's valence edge was 0.68 eV off (root mean square), where 0.5 was allowed and predicting no change gives 0.70. A change of insulator was 0.69 eV off for electrons, against 0.64, and 0.87 for holes, against 0.92. Without silica, both were about twice as far off as predicting no change. Against internal photoemission, the conduction edges of insulators other than silica lay 0.5 eV too low on silicon, on average, and 0.5 eV too high on germanium. Barriers for holes were 0.7 eV too high on average, and Al₂O₃'s and HfO₂'s on silicon 0.9 to 2.3 eV too high. Nine of the alloy channels weren't compared, SiGe among them. The channel's gap, which the barrier for electrons subtracts, is unchecked, as are the density, the permittivity and the bonds.", "properties": {}}, "caveats": ["By our own rule, a cell is partly crystallised if its cations' strongest Bragg peak is over half a perfect crystal's. Glassy ones have 0.15 to 0.4 of it, and some lie between.", "The hybrid's gaps of these glasses can miss those of real films by about 2 eV either way. Silica's is 9.9 eV against a measured 8.9 (Afanas'ev and Stesmans, 2000)."], "quench_ps": 13.8, "partly_crystallised": false, "density_g_cm3": 2.592, "optical_permittivity_zz": 2.375, "gap_ev": {"r2scan": 5.432, "hse06": 6.571, "dielectric_dependent_pbe0": 9.074, "dielectric_dependent_pbe0_with_vibrations": 8.832}, "cations": {"Si": {"anions_around": 4.036, "median_bond_angstrom": 1.624}, "Zr": {"anions_around": 4.857, "median_bond_angstrom": 1.978}}, "largest_force_left_ev_angstrom": 0.027, "structure_from_learned_potential": {"lattice_angstrom": [[11.667, 0.0, 0.0], [0.0, 11.667, 0.0], [0.0, 0.0, 11.667]], "sites_fractional": [["Si", 0.8766, 0.0701, 0.4407], ["O", 0.4073, 0.1441, 0.9965], ["Si", 0.1744, 0.3435, 0.9997], ["Zr", 0.6779, 0.2656, 0.8786], ["Si", 0.0797, 0.7373, 0.7773], ["O", 0.9573, 0.5941, 0.4792], ["O", 0.5727, 0.8167, 0.0181], ["Si", 0.3088, 0.7896, 0.0512], ["Zr", 0.2399, 0.6327, 0.5855], ["O", 0.8717, 0.1959, 0.3856], ["Si", 0.9584, 0.6674, 0.1954], ["O", 0.8946, 0.4775, 0.6569], ["O", 0.3722, 0.9591, 0.6576], ["O", 0.6836, 0.3006, 0.4813], ["O", 0.5015, 0.9724, 0.8499], ["O", 0.2829, 0.0639, 0.1687], ["O", 0.7385, 0.5702, 0.4746], ["Si", 0.4528, 0.0395, 0.7377], ["O", 0.413, 0.255, 0.1883], ["O", 0.299, 0.6809, 0.2944], ["O", 0.6066, 0.846, 0.2471], ["Si", 0.3922, 0.2319, 0.8907], ["O", 0.154, 0.698, 0.4621], ["Si", 0.4984, 0.8424, 0.9021], ["Si", 0.4037, 0.1272, 0.1332], ["O", 0.7317, 0.145, 0.7785], ["Zr", 0.7117, 0.5152, 0.6342], ["O", 0.1185, 0.2286, 0.5438], ["O", 0.2807, 0.3135, 0.9135], ["O", 0.7423, 0.0762, 0.2166], ["O", 0.5105, 0.301, 0.8696], ["O", 0.2994, 0.0335, 0.4618], ["O", 0.7246, 0.297, 0.2515], ["O", 0.7293, 0.8863, 0.7177], ["Si", 0.023, 0.1876, 0.6357], ["O", 0.9486, 0.489, 0.8636], ["O", 0.3482, 0.5218, 0.5167], ["Si", 0.4803, 0.5157, 0.4811], ["Si", 0.3643, 0.6116, 0.1912], ["O", 0.4325, 0.2573, 0.5335], ["O", 0.0393, 0.8655, 0.8058], ["O", 0.2669, 0.3026, 0.3471], ["Si", 0.5276, 0.7904, 0.1503], ["Si", 0.7578, 0.2, 0.1555], ["O", 0.9436, 0.8081, 0.2026], ["Si", 0.3716, 0.9335, 0.5214], ["O", 0.0778, 0.6694, 0.898], ["O", 0.493, 0.9083, 0.4418], ["Si", 0.9371, 0.2179, 0.9858], ["O", 0.207, 0.7282, 0.7237], ["O", 0.3614, 0.7876, 0.5266], ["O", 0.9584, 0.2845, 0.7121], ["O", 0.3644, 0.8113, 0.9256], ["Zr", 0.6101, 0.0139, 0.303], ["Si", 0.1688, 0.7175, 0.3277], ["O", 0.5496, 0.1618, 0.3753], ["O", 0.377, 0.1492, 0.7773], ["O", 0.9546, 0.6053, 0.07], ["O", 0.0678, 0.26, 0.9702], ["O", 0.8638, 0.413, 0.386], ["Si", 0.8525, 0.5509, 0.3999], ["O", 0.0607, 0.0067, 0.1709], ["O", 0.1307, 0.4739, 0.9904], ["O", 0.5931, 0.7742, 0.5825], ["Si", 0.3119, 0.3437, 0.222], ["Si", 0.8903, 0.3889, 0.7828], ["O", 0.5492, 0.7635, 0.8007], ["O", 0.8594, 0.3043, 0.9069], ["O", 0.9508, 0.9792, 0.3671], ["O", 0.5124, 0.4089, 0.3963], ["O", 0.6819, 0.2172, 0.0409], ["Si", 0.9922, 0.5674, 0.6106], ["O", 0.8587, 0.6123, 0.2758], ["Si", 0.5428, 0.2791, 0.4467], ["Si", 0.1817, 0.9975, 0.1013], ["O", 0.9873, 0.6842, 0.6861], ["Si", 0.783, 0.3029, 0.3773], ["O", 0.748, 0.0212, 0.4683], ["Si", 0.6525, 0.7711, 0.7088], ["O", 0.1774, 0.0492, 0.9739], ["O", 0.0937, 0.106, 0.7209], ["O", 0.1927, 0.859, 0.0752], ["Si", 0.4988, 0.768, 0.4838], ["O", 0.3974, 0.8434, 0.1452], ["O", 0.7448, 0.3947, 0.7675], ["Zr", 0.2774, 0.2068, 0.4814], ["O", 0.1197, 0.5167, 0.621], ["O", 0.5079, 0.6446, 0.424], ["O", 0.2089, 0.3231, 0.1317], ["O", 0.2967, 0.6527, 0.0748], ["O", 0.92, 0.0998, 0.5763], ["O", 0.1343, 0.8521, 0.3121], ["O", 0.0836, 0.64, 0.25], ["Si", 0.025, 0.5577, 0.9574], ["O", 0.891, 0.2217, 0.1158], ["O", 0.4977, 0.6536, 0.1757], ["Si", 0.0176, 0.9113, 0.2633], ["O", 0.5066, 0.0493, 0.1769], ["O", 0.7258, 0.6563, 0.7208], ["O", 0.3542, 0.4756, 0.2129], ["Zr", 0.0606, 0.0207, 0.8584], ["O", 0.5488, 0.4989, 0.6008], ["O", 0.5583, 0.0664, 0.6507], ["Zr", 0.7229, 0.0389, 0.6503], ["O", 0.9269, 0.0906, 0.9323]]}, "structure_after_r2scan": {"lattice_angstrom": [[12.122, -0.077, 0.447], [-0.077, 11.398, -0.247], [0.447, -0.247, 11.82]], "sites_fractional": [["Si", 0.9122, 0.0767, 0.4843], ["O", 0.3889, 0.1297, 0.9857], ["Si", 0.1657, 0.3419, 0.9978], ["Zr", 0.6691, 0.2863, 0.9044], ["Si", 0.0876, 0.7397, 0.7771], ["O", 0.9606, 0.5952, 0.4872], ["O", 0.5453, 0.8053, 0.9789], ["Si", 0.2935, 0.7885, 0.0455], ["Zr", 0.239, 0.62, 0.5772], ["O", 0.8392, 0.161, 0.4126], ["Si", 0.9721, 0.6549, 0.2085], ["O", 0.8893, 0.4861, 0.6654], ["O", 0.3865, 0.9812, 0.6324], ["O", 0.6785, 0.3073, 0.4917], ["O", 0.4843, 0.9622, 0.8259], ["O", 0.2688, 0.0615, 0.1706], ["O", 0.75, 0.5571, 0.4784], ["Si", 0.4594, 0.0478, 0.724], ["O", 0.39, 0.2589, 0.1691], ["O", 0.2991, 0.6908, 0.2853], ["O", 0.5936, 0.8463, 0.1973], ["Si", 0.3907, 0.233, 0.8952], ["O", 0.1621, 0.6904, 0.4622], ["Si", 0.4679, 0.8313, 0.8754], ["Si", 0.3829, 0.1244, 0.1214], ["O", 0.6991, 0.1299, 0.8484], ["Zr", 0.7041, 0.4851, 0.6247], ["O", 0.1815, 0.274, 0.586], ["O", 0.278, 0.31, 0.9186], ["O", 0.7261, 0.083, 0.1875], ["O", 0.5055, 0.3072, 0.895], ["O", 0.3144, 0.0351, 0.4434], ["O", 0.7477, 0.2991, 0.2732], ["O", 0.6945, 0.8585, 0.7439], ["Si", 0.0666, 0.2179, 0.6408], ["O", 0.9445, 0.4976, 0.8684], ["O", 0.3578, 0.517, 0.5059], ["Si", 0.4883, 0.514, 0.4701], ["Si", 0.3527, 0.6123, 0.1768], ["O", 0.4411, 0.2575, 0.5245], ["O", 0.0594, 0.8749, 0.8071], ["O", 0.2564, 0.3053, 0.3421], ["Si", 0.51, 0.7865, 0.114], ["Si", 0.7573, 0.2172, 0.1573], ["O", 0.9483, 0.796, 0.2321], ["Si", 0.3832, 0.9389, 0.5016], ["O", 0.0804, 0.6734, 0.8957], ["O", 0.5065, 0.9059, 0.4239], ["Si", 0.9313, 0.2222, 0.9732], ["O", 0.21, 0.7228, 0.7153], ["O", 0.3697, 0.7914, 0.5154], ["O", 0.9767, 0.3006, 0.714], ["O", 0.3383, 0.8122, 0.9159], ["Zr", 0.5929, 0.0141, 0.2624], ["Si", 0.1718, 0.7159, 0.3305], ["O", 0.5667, 0.1602, 0.365], ["O", 0.3899, 0.1608, 0.7731], ["O", 0.9664, 0.6072, 0.0779], ["O", 0.0623, 0.2582, 0.9607], ["O", 0.8804, 0.3895, 0.4175], ["Si", 0.8685, 0.5333, 0.4125], ["O", 0.0538, 0.0042, 0.1978], ["O", 0.1256, 0.4729, 0.9792], ["O", 0.5903, 0.7758, 0.5718], ["Si", 0.2898, 0.3447, 0.2139], ["Si", 0.8897, 0.3959, 0.7835], ["O", 0.5035, 0.7388, 0.7725], ["O", 0.8571, 0.3077, 0.903], ["O", 0.9506, 0.9676, 0.3983], ["O", 0.5253, 0.4039, 0.3829], ["O", 0.679, 0.2696, 0.0678], ["Si", 0.9902, 0.5714, 0.6156], ["O", 0.8822, 0.5795, 0.2853], ["Si", 0.5522, 0.2794, 0.4405], ["Si", 0.1656, 0.9965, 0.1132], ["O", 0.9935, 0.6915, 0.6938], ["Si", 0.789, 0.2879, 0.3977], ["O", 0.835, 0.035, 0.5927], ["Si", 0.6224, 0.7482, 0.7002], ["O", 0.1573, 0.053, 0.9931], ["O", 0.108, 0.1205, 0.7222], ["O", 0.181, 0.8555, 0.0843], ["Si", 0.504, 0.7678, 0.4754], ["O", 0.3862, 0.8445, 0.126], ["O", 0.7482, 0.3831, 0.7673], ["Zr", 0.2937, 0.2159, 0.4729], ["O", 0.1114, 0.5144, 0.615], ["O", 0.5179, 0.6418, 0.4108], ["O", 0.1889, 0.3271, 0.1301], ["O", 0.2855, 0.6489, 0.0683], ["O", 0.0145, 0.1522, 0.5305], ["O", 0.1331, 0.8512, 0.325], ["O", 0.0935, 0.6331, 0.2535], ["Si", 0.0264, 0.5606, 0.9558], ["O", 0.8851, 0.2261, 0.1041], ["O", 0.4818, 0.6493, 0.1464], ["Si", 0.0179, 0.9049, 0.289], ["O", 0.4872, 0.0572, 0.1609], ["O", 0.6912, 0.6319, 0.7124], ["O", 0.3374, 0.477, 0.205], ["Zr", 0.0722, 0.0357, 0.859], ["O", 0.5491, 0.4975, 0.5857], ["O", 0.5776, 0.0766, 0.6566], ["Zr", 0.7153, 0.0237, 0.7141], ["O", 0.9251, 0.0912, 0.9151]]}, "run_times": ["r²SCAN and HSE06 on the channel's crystal in our DFT code (8 atoms): 91 s on 16 vCPUs (AMD EPYC).", "melt, quench and vibrations of the glass with PET-MAD, 6 runs (105 atoms): 2,096 to 2,919 s each on 4 vCPUs (AMD EPYC).", "r²SCAN relaxation of the glass in our DFT code, 6 runs (105 atoms): 147 to 298 s each on 16 vCPUs (AMD EPYC, Intel Xeon).", "levels of the glass in our DFT code, once with HSE06 and twice with dielectric-dependent PBE0, 6 runs (105 atoms): 172 to 448 s each on 16 vCPUs (AMD EPYC, Intel Xeon).", "melt and quench of the insulator on the channel with PET-MAD, 10 runs (250 atoms): 968 to 1,474 s each on 16 vCPUs (AMD EPYC).", "r²SCAN relaxation of the stack in our DFT code, 10 runs (250 atoms): 238 to 659 s each on 16 vCPUs (AMD EPYC, Intel Xeon)."]}